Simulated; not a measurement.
{"kind": "the pinning of a ferroelectric domain wall by a point defect", "material": "ZrO₂", "phase": "the polar orthorhombic phase (Pca2₁), with its long axis a, its polar and spacer layers of oxygen stacked along b, and its polar axis c. Its non-polar parent is taken as the cubic fluorite", "condition": "on its own relaxed lattice", "wall": "180° wall on (100), with the tetragonal pattern reversed and the polar layers in register", "domains": "B is A under the operation (a,b,−c) about a cation's site of the cubic fluorite. The tetragonal pattern is the oxygen columns' alternating shift along a.", "route": "As the wall moves, the threefold oxygens pass through the cations' plane, into the next tetrahedron along c.", "defect": "N in place of O, with a charge of −1", "site": "at (0.25, 0.25, 0.25) of the non-polar parent's cell. The oxygen's site has 4 cation neighbours in A and 4 in B", "method": "Plane-wave PAW DFT at 0 K, with no applied field and no zero-point energy, in our DFT code, whose builds are named with the runs below. The main method is r²SCAN+rVV10, on whose forces the structures were relaxed. The periodic cell has 192 sites and two walls, and is 42 Å long. Its vectors are held at the clean cell's, midway through a step. The defect repeats every 7.2 Å along the wall, one to 51 Å², and every energy is for that area. A uniform background balances its charge, with no correction. Its images make a charged sheet, whose field can attract a wall that is more polarisable than a domain. One wall was put at 6 places, 2.6 Å apart. At each, the defect began on its own site, wherever the switching had carried that, and its diffusion wasn't searched. Deep in a domain the defect lies 10.6 Å or more from either wall. Each time DFT relaxed it, the learned potential PET-MAD then relaxed 11 shaken copies, and DFT tried the lowest other forms that it found, and those from the wall's other places, if any. PET-MAD also relaxed up to 12 starts each time with one nearby oxygen moved by about 1 Å. DFT tried up to three low forms from those, and any like forms from the other places, short of a hop, which lowered none of the structures. A wall's stated distance leaves out any slide or lean of under a fifth of a step. At its lowest place, the host's moves and any empty site count from a clean cell whose wall lies only about there, which can shift them by 0.1 Å or more. A climbing elastic band joins each place to the next. It began on the clean wall's path, and on another too where PET-MAD found a lower one from other orders of the moving rows. The values in r²SCAN, PBEsol, LDA and HSE06 are single points on the main method's structures, stretched to each one's own lattice, which tend to agree better than separate relaxations would. Our DFT code's energies are on a shifted 2×2×1 k-mesh, at a cutoff of 540 eV (510 in HSE06). Its search for lower electronic states was on for each of those points, which were closed shells, without spin.", "numerical_checks": "For 55 cases in AlN, GaN and ZnO, a cell of 1.5 or 2 times the area, with longer columns, changed 54 bindings by 0.012 eV on average (7% of their mean size, and 0.15 eV at most, though some under 0.04 eV rose by half or more), and one by 0.22 eV, or 46% (GaN's N vacancy with a charge of +3, which took another form in the wider cell). But the barrier through the defect, less the clean wall's, fell in 46 of the 47 that have one, on average by about 100% of its mean size, and in nine enough to change its sign. For three defects in PbTiO₃, at 2.25 times the area, those two changes were 27% and 87%. For six at HfO₂'s Pbca wall, at twice the area, they were 7% and 104%, and for a charged vacancy the second changed sign. At another of HfO₂'s (010) walls three bindings fell by 8 to 38%, most for a charged vacancy that had held the wall partway through a step. So barriers, and such bindings, hold only for the cell that is named. Other walls of fluorites, and the niobates, hadn't been compared so. In 16 cases VASP's bindings on the same structures differed by 4% on average. Three times as many shaken copies changed none of 15 defects in AlN, HfO₂ and PbTiO₃ by over 1 meV, but shakes can miss a lower form altogether. Only fluorites can have had such starts, and the method says if they did. ", "series": ["The 180° wall on (100), with the tetragonal pattern reversed and the polar layers in register, moving so that the threefold oxygens pass through the cations' plane, into the next tetrahedron along c, in ZrO₂, on its own relaxed lattice, with a defect at (0.25, 0.25, 0.25) of the non-polar parent's cell, in a supercell of 192 sites, changing the defect", "The 180° wall on (100), with the tetragonal pattern reversed and the polar layers in register, moving so that the threefold oxygens pass through the cations' plane, into the next tetrahedron along c, with N in place of O, with a charge of −1, at (0.25, 0.25, 0.25) of the non-polar parent's cell, in a supercell of 192 sites, changing the crystal"], "lab_check": "No measured wall energy, barrier or binding energy was found for HfO₂ or ZrO₂, so these values are unchecked. Of the first twelve 180° walls calculated in Hf₀.₅Zr₀.₅O₂, the main method's lowest is the one that is locally Pbca, which is the one that has been imaged (PMC8814215). That is a weak test, since earlier calculations agree. A preprint's line scans find more La at two of HfO₂'s walls than in the domains (arXiv:2603.15041), and our mark, set beforehand, was that La paired with a vacancy binds by over 0.05 eV at more than half of the walls. It does so at four of the six that were calculated, one of them by only 0.07 eV, and the other two give no binding, since the vacancy hops. That too is weak, as it tests only a sign, and our rule for telling a hop was settled after those runs.", "frame": "The wall lies in the xy plane, with the domain A above it and B below, and a step moves it upwards, so that B grows. From the non-polar parent, A's cations are shifted against its anions towards +x, and B's towards −x, and at a 90° wall both towards +z as well. A row is a line of atoms along x.", "meanings": "The binding energy is how far the lowest of the wall's places lies below the defect deep in the domain that it prefers. It's about zero or negative for a defect that repels the wall. It's counted from the named site, and another may be far lower even in a domain. The highest climb is the largest rise from any place to a later one as the wall passes, where steps beyond those calculated are taken to have the clean barrier.", "binding_energy_eV": {"r²SCAN+rVV10": -0.009, "r²SCAN": -0.009, "PBEsol": -0.007, "LDA": -0.005, "HSE06": -0.009}, "energy_deep_in_B_less_that_deep_in_A_eV": {"r²SCAN+rVV10": -0.003, "r²SCAN": -0.003, "PBEsol": -0.002, "LDA": -0.002, "HSE06": -0.002}, "clean_wall's_barrier_eV": {"r²SCAN+rVV10": 0.077, "r²SCAN": 0.071, "PBEsol": 0.086, "LDA": 0.103, "HSE06": 0.079}, "barrier_of_the_step_through_the_defect_upwards_and_downwards_eV": {"r²SCAN+rVV10": [0.039, 0.174], "r²SCAN": [0.034, 0.172], "PBEsol": [0.044, 0.182], "LDA": [0.057, 0.2], "HSE06": [0.041, 0.184]}, "highest_climb_to_pass_the_defect_upwards_and_downwards_eV": {"r²SCAN+rVV10": [0.236, 0.239], "r²SCAN": [0.237, 0.24], "PBEsol": [0.236, 0.238], "LDA": [0.252, 0.254], "HSE06": [0.25, 0.252]}, "agreement": "Every method puts the defect's binding energy to the wall within 0.02 of zero. The methods agree on the sign of the barrier of the step through the defect, as the mean of its two directions, less the clean wall's, and span 26% of the largest value. The methods agree on the sign of the highest climb to pass the defect, in the harder direction, less the clean wall's barrier, and span 13% of the largest value.", "as_the_wall_passes": {"states": ["defect deep in A", "wall 5.3 Å below the defect", "top of band 1", "wall 2.7 Å below the defect", "top of band 2", "wall 0.0 Å below the defect", "top of band 3", "wall 2.6 Å above the defect", "top of band 4", "wall 5.3 Å above the defect", "top of band 5", "wall 7.8 Å above the defect", "defect deep in B"], "energies_eV": {"r²SCAN+rVV10": [0.0, 0.022, 0.136, 0.062, 0.236, 0.198, 0.236, 0.062, 0.137, 0.022, 0.1, 0.006, -0.003], "r²SCAN": [0.0, 0.025, 0.135, 0.065, 0.237, 0.204, 0.237, 0.065, 0.137, 0.025, 0.098, 0.007, -0.003], "PBEsol": [0.0, 0.019, 0.137, 0.054, 0.236, 0.192, 0.236, 0.054, 0.138, 0.019, 0.108, 0.005, -0.002], "LDA": [0.0, 0.017, 0.151, 0.052, 0.252, 0.195, 0.252, 0.052, 0.152, 0.017, 0.122, 0.003, -0.002], "HSE06": [0.0, 0.026, 0.146, 0.065, 0.25, 0.208, 0.249, 0.065, 0.148, 0.026, 0.108, 0.007, -0.002]}}, "in_r²SCAN+rVV10": {"clean_wall_energy_mJ_per_m2": 232, "single_domain": {"lattice_Å": {"a": 5.271, "b": 5.06, "c": 5.083}, "change_of_polarisation_as_the_wall_passes_by_Berry_phases_µC_per_cm2": 132.8}, "deep_in_A": {"N in place of O": {"distances_to_the_nearest_counter_ions_Å": [2.08, 2.11, 2.17, 2.19], "Bader_charge": -1.68}, "furthest_move_of_a_host_atom": "Zr, by 0.08 Å"}, "deep_in_B": {"N in place of O": {"distances_to_the_nearest_counter_ions_Å": [2.08, 2.11, 2.17, 2.19], "Bader_charge": -1.68}, "furthest_move_of_a_host_atom": "Zr, by 0.08 Å"}, "at_the_lowest_of_the_wall's_places": {"N in place of O": {"distances_to_the_nearest_counter_ions_Å": [2.08, 2.11, 2.17, 2.18], "Bader_charge": -1.67}, "furthest_move_of_a_host_atom": "Zr, by 0.07 Å"}}, "from_the_last_filled_level_to_the_first_empty_one_on_the_k-mesh_deep_in_A_deep_in_B_and_at_the_lowest_place_eV": {"about": "The charged sheet bends the bands across this cell, which can narrow these by 1 eV or more, and in a squat cell its images can widen them. So they're neither the crystal's gap nor a lone defect's level.", "r²SCAN+rVV10": [3.46, 3.46, 3.43], "HSE06": [4.38, 4.39, 4.35], "with_the_walls_and_no_defect": {"r²SCAN+rVV10": 4.28, "HSE06": 5.4}}, "structure_in_r²SCAN+rVV10": {"about": "The atoms within 3.9 Å of the defect at the lowest of the wall's places, in Å from it.", "atoms": ["N 0.000 0.000 0.000", "Zr -1.249 -0.954 1.362", "Zr 1.251 1.332 1.052", "Zr 1.238 -0.949 -1.512", "Zr -1.258 1.334 -1.187", "O 0.568 2.412 -0.692", "O 2.574 0.004 -0.165", "O -2.586 0.001 -0.158", "O -0.012 0.419 -2.666", "O -0.002 0.380 2.682", "O 0.580 -1.998 1.971", "O 0.592 -2.724 -0.711", "O -1.996 2.373 0.569", "O -1.951 -2.693 0.552", "O -1.977 -1.962 -2.091", "O 2.535 0.359 2.483", "O -2.547 0.384 2.483", "O 0.553 3.069 1.954", "O 2.526 0.414 -2.792", "O -2.551 0.399 -2.805"]}, "run_times": ["r²SCAN+rVV10 relaxation of the unit cell in our DFT code, with starts or steps proposed by the learned potential PET-MAD, and its Berry phases (12 atoms): 42 s on 8 vCPUs (AMD EPYC).", "r²SCAN+rVV10 relaxations and elastic bands of a clean wall in our DFT code, with starts or steps proposed by the learned potential PET-MAD and a rough term for long-range fields (96 atoms): 1,912 s on 16 vCPUs (Intel Xeon).", "r²SCAN+rVV10 single points in our DFT code, with a search for lower electronic states, 3 runs (96 to 192 atoms): 589 to 2,404 s each on 16 vCPUs (Intel Xeon).", "r²SCAN+rVV10 relaxations and elastic bands of the clean wall in the defect's cell, in our DFT code, with starts or steps proposed by the learned potential PET-MAD (192 atoms): 2,374 s on 32 vCPUs (AMD EPYC).", "r²SCAN+rVV10 relaxations of the defect with the wall at one place, in our DFT code, with starts or steps proposed by the learned potential PET-MAD, 8 runs (192 atoms): 220 to 345 s each on 16 vCPUs (AMD EPYC, Intel Xeon).", "r²SCAN+rVV10 relaxations in our DFT code, where the defect's forms at the wall's places differed, from each other's: 5 s on 16 vCPUs (AMD EPYC).", "a search by the learned potential PET-MAD for forms of the defect with one anion moved far, and r²SCAN+rVV10 relaxations in our DFT code of any low ones, 8 runs (192 atoms): 108 to 419 s each on 16 vCPUs (AMD EPYC, Intel Xeon).", "r²SCAN+rVV10 elastic bands of one step of the wall, in our DFT code, with starts or steps proposed by the learned potential PET-MAD, 5 runs (192 atoms): 769 to 2,359 s each on 16 vCPUs (AMD EPYC, Intel Xeon).", "r²SCAN relaxation of the unit cell in our DFT code, with starts or steps proposed by the learned potential PET-MAD, and its Berry phases (12 atoms): 49 s on 8 vCPUs (AMD EPYC).", "r²SCAN single points in our DFT code, with a search for lower electronic states, 2 runs (192 atoms): 1,275 to 1,896 s each on 16 vCPUs (AMD EPYC, Intel Xeon).", "PBEsol relaxation of the unit cell in our DFT code, with starts or steps proposed by the learned potential PET-MAD, and its Berry phases (12 atoms): 51 s on 8 vCPUs (AMD EPYC).", "PBEsol single points in our DFT code, with a search for lower electronic states, 2 runs (192 atoms): 203 to 693 s each on 16 vCPUs (AMD EPYC).", "LDA relaxation of the unit cell in our DFT code, with starts or steps proposed by the learned potential PET-MAD, and its Berry phases (12 atoms): 42 s on 8 vCPUs (AMD EPYC).", "LDA single points in our DFT code, with a search for lower electronic states, 2 runs (192 atoms): 201 to 859 s each on 16 vCPUs (AMD EPYC, Intel Xeon).", "HSE06 relaxation of the unit cell in our DFT code, with starts or steps proposed by the learned potential PET-MAD (12 atoms): 51 s on 8 vCPUs (AMD EPYC).", "HSE06 single points in our DFT code, with a search for lower electronic states, 2 runs (192 atoms): 3,836 to 17,758 s each on 32 vCPUs (Intel Xeon)."]}